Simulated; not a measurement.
{"step": "cyclo[C(CH2)CHCHCHCH]* → cyclo[C(CH)CHCHCHCH]* + H*", "face": "HfSi(210)", "about": "Part of a network of reactions for the thermal atomic layer deposition of HfSi on itself. The slab was cut from the crystal at rev-vdW-DF2's lattice (a = 6.878, b = 3.778, c = 5.234 Å), and is 6.0 Å thick, with its lowest 42% of atoms held and Si outermost. In rev-vdW-DF2 it had the lowest surface energy of 39 endings of 9 low-index faces that aren't polar, each in its smallest cell, at chemical potentials midway between those of the film's equilibria with its two neighbouring solids. In rev-vdW-DF2's tests of this slab with Cl, CO and an adatom, a finer k-mesh than the energies' moved an energy of adsorption by up to 0.004 eV (0.2%), a wider cell (where the site was the same) by 0.009 eV (0.5%), and more held layers by 0.07 eV (4.1%), where the percentages are of those energies' mean size.", "method": "Plane-wave PAW DFT in our DFT code. rev-vdW-DF2 made the structures and vibrations, from starts that learned potentials proposed, and r²SCAN+rVV10, optB88-vdW and RPBE are single points on those structures. optB88-vdW is close kin to rev-vdW-DF2, so their agreement shows little, and RPBE has no dispersion, so it binds large fragments too weakly. A star marks what is adsorbed. Each fragment is alone in its cell on a clean face, where a film that grows is crowded and rough. Energies are electronic, with no zero-point energy unless they say so. The slab is Hf24Si24, with its lowest 20 atoms held, in a cell of 1.07 nm² by 22.5 Å, with a dipole correction. Its k-mesh is 2×2 shifted for structures and 3×3 for energies, which are extrapolated from a Gaussian smearing of 0.2 eV. Each energy had a search for lower electronic states. rev-vdW-DF2's also tested for a magnet, and the other methods have spin only where it found one. Wavenumbers are with the slab held still, so by the reduced mass the stretch of a bond to one of its atoms is too low, by up to about half where that atom is much the lighter. Reactants and products are each at their lowest found, and apart, from runs that aren't among those timed here. Free molecules and solids were relaxed in rev-vdW-DF2 too, in cells and meshes of their own, and each method has one cutoff for them and the slab. Atoms count as bonded within 1.22 times the sum of their covalent radii plus 0.1 Å, and hollows of different stacking aren't told apart.", "search": "The learned potential PET-MAD began 18 scans and 40 guesses with the bonds half made, and refined the lowest, which it also tried at 24 other places. Another learned potential climbed from 32 copies of the lowest tops. DFT tried 3 of the lowest paths, and a lower one may exist. Moves between sites and conformers are taken to be faster than the step. One calculator jumped between all these structures, which is the likely cause of any warning on its trajectory's energy.", "known_errors": ["Against 15 barriers of small molecules on Ru, Rh, Ir and NiAl, derived from measurements (three are those of functionals that match molecular beams, one of them RPBE), the mean absolute error was 0.41 eV (46% of the mean size) in rev-vdW-DF2, 0.50 (55%) in r²SCAN+rVV10, 0.35 (39%) in optB88-vdW and 0.16 (18%) in RPBE. On average rev-vdW-DF2 put the 7 from the gas 0.56 eV (77%) too low, the 5 splittings on the surface 0.29 eV (31%) too low and the 3 recombinations 0.28 eV (22%) too high. In rev-vdW-DF2, 29 differences between them of over 0.2 eV (0.87 on average) were 58% off, and 86% had the right sign. So rev-vdW-DF2 missed our pass mark (0.2 eV and 25%, with differences under 50% off and 85% right in sign). RPBE met it. Trends between faces are barely tested. No measured case had a halogen, a precursor or a large ligand, or was on Mo or a silicide.", "A random 162 steps were searched again on PET-MAD alone, about three times as hard and from another seed. In rev-vdW-DF2 its top was over 0.1 eV lower (about 14% of a typical barrier) in 24, and that much higher in 11. Only 10 of the lower ones were converged saddles that lead to the products, and those were at most 0.5 eV lower.", "As a test of the program alone, VASP made r²SCAN+rVV10 single points on the same structures for 1099 steps of smaller fragments without spin. Its barriers differed from our DFT code's by a mean 0.004 eV (0.6% of their mean size), and by at most 0.03."], "outcome": "The top is a saddle that was converged on DFT's forces, with a negative curvature along its mode. DFT relaxations from its two sides gave the structures before and after it. Those could stop at 0.05 eV/Å, so either may be a shelf and no true minimum.", "top_above_the_reactants_eV": {"rev-vdW-DF2": 1.11, "r²SCAN+rVV10": 1.18, "optB88-vdW": 1.2, "RPBE": 1.33, "range": "0.22 eV, 18% of their mean size (0.09 eV without RPBE)"}, "top_above_the_free_molecule_eV": {"rev-vdW-DF2": -1.38, "r²SCAN+rVV10": -1.45, "optB88-vdW": -1.25, "RPBE": 0.12, "range": "1.57 eV, 150% of their mean size (0.20 eV without RPBE)", "signs": "differ, but only by RPBE's"}, "reaction_energy_eV": {"rev-vdW-DF2": 0.43, "r²SCAN+rVV10": 0.44, "optB88-vdW": 0.49, "RPBE": 0.7, "range": "0.27 eV, 52% of their mean size (0.06 eV without RPBE)", "signs": "agree"}, "rates": {"about": "By transition-state theory, at kT/h over the highest in free energy of the top and the two sides, with no tunnelling, diffusion or count of equivalent paths. Where two fragments meet, a constant is per site, and is to be multiplied by both coverages. The adsorbate's atoms vibrate harmonically on a rigid slab, with imaginary modes and those under 50 cm⁻¹ raised to that, which understates the entropy of what is loosely bound.", "°C": [200, 300, 400], "forward": {"rev-vdW-DF2_zero_point_change_to_the_top_eV": -0.17, "rev-vdW-DF2_prefactor_over_the_top_at_300_°C_per_s": "4.3e+12", "log10_rate_constant_per_s": {"rev-vdW-DF2": [2.5, 4.4, 5.6], "r²SCAN+rVV10": [1.8, 3.7, 5.1], "optB88-vdW": [1.6, 3.6, 5.0], "RPBE": [0.2, 2.4, 4.0], "range": [2.3, 2.0, 1.6], "range_without_RPBE": [0.9, 0.8, 0.6]}}, "backward": {"rev-vdW-DF2_zero_point_change_to_the_top_eV": -0.01, "rev-vdW-DF2_prefactor_over_the_top_at_300_°C_per_s": "6.9e+12", "log10_rate_constant_per_s": {"rev-vdW-DF2": [5.7, 6.9, 7.8], "r²SCAN+rVV10": [5.0, 6.4, 7.4], "optB88-vdW": [5.3, 6.7, 7.6], "RPBE": [6.2, 7.4, 8.2], "range": [1.2, 1.0, 0.8], "range_without_RPBE": [0.7, 0.5, 0.4]}}, "from_the_gas": {"about": "Of an ideal gas that is trapped at every collision, and then either leaves or takes this step, on 15 sites a nm².", "collisions_per_site_and_s_at_10_Pa": [9100.0, 8300.0, 7700.0], "log10_chance_per_collision": {"rev-vdW-DF2": [0.0, 0.0, 0.0], "r²SCAN+rVV10": [0.0, 0.0, 0.0], "optB88-vdW": [0.0, 0.0, 0.0], "RPBE": [-6.2, -6.1, -6.0], "range": [6.2, 6.1, 6.0], "range_without_RPBE": [0.0, 0.0, 0.0]}}}, "in_rev-vdW-DF2": {"apart": {"cyclo[C(CH2)CHCHCHCH]*": "C to 1 Si; C to 1 Hf (×5)", "cyclo[C(CH)CHCHCHCH]*": "C to 2 Hf and 1 Si; H to 1 Hf; C to 1 Hf (×5)", "H*": "H to 2 Hf"}, "along_the_path": {"before": {"eV_against_the_top_on_the_structures_mesh": -1.05, "parting_C1–H3_Å": 1.13, "bonded": "C to 1 Si; H to 1 Hf; C to 1 Hf (×5)"}, "top": {"eV_against_the_top_on_the_structures_mesh": 0.0, "parting_C1–H3_Å": 1.6, "bonded": "C to 1 Hf and 1 Si; H to 1 Hf; C to 1 Hf (×5)"}, "after": {"eV_against_the_top_on_the_structures_mesh": -0.55, "parting_C1–H3_Å": 2.26, "bonded": "C to 1 Hf and 1 Si; H to 2 Hf; C to 1 Hf (×5)"}}, "at_the_top": {"bonds_to_the_slab_Å": {"C1–Si(s)": [1.95], "C1–Hf(s)": [2.5], "H3–Hf(s)": [1.94], "C4–Hf(s)": [2.45], "C5–Hf(s)": [2.53], "C7–Hf(s)": [2.55], "C9–Hf(s)": [2.52], "C11–Hf(s)": [2.47]}, "own_bonds_Å": {"C1–C4": 1.5, "C4–C5": 1.42, "C5–C7": 1.42, "C7–C9": 1.42, "C4–C11": 1.44, "C9–C11": 1.42}, "bader_charge_e": -1.6, "bader_charges_e": {"C1": -0.84, "C4": -0.14, "C5": -0.14, "C7": -0.15, "C9": -0.15, "C11": -0.18}, "work_function_eV": {"clean": 4.4, "with_it": 4.13}, "d_band_centre_of_the_bonded_atoms_when_clean_eV": 1.42, "largest_move_of_a_slab_atom_Å": 0.45, "wavenumbers_cm-1": "1163i 98 149 174 234 288 355 439 537 590 616 638 671 769 788 830 838 857 874 910 1019 1034 1045 1151 1192 1216 1307 1366 1391 1432 1561 2933 3121 3127 3141 3145", "structure_Å": "C1 0.00 0.00 1.29; H2 0.74 0.38 2.02; H3 1.29 -0.78 0.75; C4 -1.35 -0.25 1.90; C5 -2.08 -1.46 1.98; H6 -1.66 -2.45 1.84; C7 -3.44 -1.17 2.26; H8 -4.24 -1.90 2.38; C9 -3.57 0.24 2.40; H10 -4.48 0.78 2.64; C11 -2.28 0.81 2.20; H12 -2.03 1.86 2.30; Hf(s) 0.26 -1.37 -0.78; Si(s) -0.37 1.37 -0.04; Hf(s) -2.89 -0.12 0.00"}}, "notes": ["No barrier was sought between the gas and its adsorbed state."], "run_times": ["a search for a fragment's poses with the learned potential PET-MAD (60 atoms): 591 s on 16 vCPUs (Intel Xeon).", "a search for a step's saddles with the learned potential PET-MAD (60 atoms): 344 s on 16 vCPUs (AMD EPYC).", "rev-vdW-DF2 search for a saddle and its ends in our DFT code, with the learned potential PET-MAD choosing the steps (60 atoms): 721 s on 16 vCPUs (AMD EPYC).", "rev-vdW-DF2 relaxation of a slab in our DFT code (48 atoms): 69 s on 16 vCPUs (Intel Xeon).", "rev-vdW-DF2 single point on a slab in our DFT code, with a search for lower electronic states, 3 runs (48 to 60 atoms): 25 to 587 s each on 16 vCPUs (Intel Xeon).", "r²SCAN+rVV10 single point on a slab in our DFT code, with a search for lower electronic states, 2 runs (48 to 60 atoms): 90 to 153 s each on 16 vCPUs (AMD EPYC).", "optB88-vdW single point on a slab in our DFT code, with a search for lower electronic states, 2 runs (48 to 60 atoms): 50 to 95 s each on 16 vCPUs (AMD EPYC, Intel Xeon).", "RPBE single point on a slab in our DFT code, with a search for lower electronic states, 2 runs (48 to 60 atoms): 24 to 32 s each on 16 vCPUs (AMD EPYC).", "searches for saddles and their ends with a learned potential, and not DFT (60 atoms): 20 s on one shared H100.", "rev-vdW-DF2 force constants of an adsorbate by finite differences in our DFT code, 2 runs (60 atoms): 649 to 1,640 s each on 16 vCPUs (Intel Xeon)."]}